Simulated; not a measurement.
{"formula": "CaCo2RhSi2", "space_group": "Imma", "property": "Bader charges", "method": {"name": "r²SCAN, with Bader's analysis of the density", "program": "our DFT code", "known_error": "In our tests on over 100 crystals, our DFT code's and VASP's mean charges of an element differed by 0.01 e in the median, and by about 0.3 e at most, in perchlorates, where our DFT code's match a calculation with all the electrons."}, "notes": ["A Bader charge is not an oxidation state: in a salt it's usually smaller, and in an alloy it also counts how the atoms share the space.", "Our own script averages the atoms' charges, and gives any maximum of the density on a bond between two like atoms of a non-metal or metalloid to those atoms.", "Electrons between the atoms, as in an electride, count as an atom's unless the density has a maximum there.", "The remaining notes are on the crystal's structure and ground state.", "r²SCAN puts the magnetic metals Cr, Fe and Co too low in energy beside many of their compounds, so one that has been made can seem unstable, most of all where that element is among its competing phases."], "structure": {"cell": {"a": 6.754, "b": 9.547, "c": 5.288}, "sites": [["Ca", "4e", 0, 0.25, 0.7214], ["Co", "8f", 0.2839, 0, 0], ["Rh", "4c", 0.25, 0.25, 0.25], ["Si", "8h", 0, 0.0674, 0.1986]], "relaxed_in": "r²SCAN", "starting_structure": "a calculated one, made by putting other elements into a structure from the Materials Project or the Crystallography Open Database and relaxing it with the learned potential PET-OMat"}, "values": {"mean_charges_e": {"Ca": 1.38, "Co": -0.54, "Rh": -0.92, "Si": 0.31}, "mean_basin_volumes_Å3": {"Ca": 12.6, "Co": 14.2, "Rh": 19.7, "Si": 12.3}}, "ground_state": {"method": "r²SCAN", "program": "our DFT code", "energy_above_hull_meV_per_atom": 50, "magnetic_order": "none"}, "run_times": {"this_property": ["Our DFT code, r²SCAN single point with Bader charges (12 atoms, 576 k-points): 16 s on 16 vCPUs (AMD EPYC)."]}}